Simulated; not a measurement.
{"formula": "Y2InGe2", "space_group": "P4/mbm", "property": "Bader charges", "method": {"name": "r²SCAN, with Bader's analysis of the density", "program": "our DFT code", "known_error": "In our tests on over 100 crystals, our DFT code's and VASP's mean charges of an element differed by 0.01 e in the median, and by about 0.3 e at most, in perchlorates, where our DFT code's match a calculation with all the electrons."}, "notes": ["A Bader charge is not an oxidation state: in a salt it's usually smaller, and in an alloy it also counts how the atoms share the space.", "Our own script averages the atoms' charges, and gives any maximum of the density on a bond between two like atoms of a non-metal or metalloid to those atoms.", "Electrons between the atoms, as in an electride, count as an atom's unless the density has a maximum there."], "structure": {"cell": {"a": 7.367, "c": 4.203}, "sites": [["Y", "4g", 0.1786, 0.6786, 0], ["In", "2b", 0, 0, 0.5], ["Ge", "4h", 0.3793, 0.8793, 0.5]], "relaxed_in": "r²SCAN", "starting_structure": "a calculated one from the Materials Project"}, "values": {"mean_charges_e": {"Y": 1.59, "In": -0.41, "Ge": -1.38}, "mean_basin_volumes_Å3": {"Y": 16.8, "In": 27.9, "Ge": 26.3}}, "ground_state": {"method": "r²SCAN", "program": "our DFT code", "energy_above_hull_meV_per_atom": 0, "magnetic_order": "none"}, "run_times": {"this_property": ["Our DFT code, r²SCAN single point with Bader charges (10 atoms, 384 k-points): 24 s on 4 vCPUs (AMD EPYC)."]}}